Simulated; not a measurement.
{"material": "amorphous In₆₇Sn₃₃ oxide", "family": "amorphous oxide semiconductors", "design": {"base": "In", "second": "Sn", "second_percent": 33, "third": null, "third_percent": 0, "fourth": null, "fourth_percent": 0}, "nominal_atomic_percent": {"In": 25.14, "O": 62.48, "Sn": 12.38}, "method": "The learned potential PET-MAD-S 1.6 cooled 6 melts of about 100 atoms (starting temperature 3700 to 4100 K) at 81 to 91 K/ps, with its pressure corrected to DFT's, to 45% of their starting temperature, and then to 300 K in a few ps. r²SCAN+rVV10 then relaxed each glass's atoms and volume at 0 K. Springs kept the hot anions from pairing. So fast a quench leaves more disorder than a real glass has, and the composition may really crystallise or unmix. VASP then calculated the cells in r²SCAN+rVV10 at one k-point, without spin. A cell counts as relaxed if no force is over 0.15 eV/Å. A learned potential proposes how the ions follow a strain or a field, and directions in which it slides are pinned. That can leave one cell's modulus a fifth too high. The moduli are Voigt's averages, an upper bound. Neighbours are counted within 1.32 times the cation's usual distance to its three nearest anions, and their means are over the cations. The mean bond length averages each kind of bond's median. The formation energy is from the elements' crystals and molecules, whose runs had their own cutoff and k-meshes, with no correction. The electrons' responses are plain r²SCAN's. ε∞ is from our DFT code, by perturbation theory on a 3×3×3 mesh, with the cells as VASP had relaxed them. The ions' part of κ is VASP's, with Born charges from a finite field at one k-point. The spectrum is VASP's, of independent electrons on a 3×3×3 mesh, with the empty bands raised by HSE06's shift. Tauc's line is fitted where α is 30,000 to 200,000 per cm, and no gap is given where it ends well below the cells' lowest transitions. The index is at 633 nm, from our DFT code's ε∞, with that spectrum's dispersion.", "check_against_measurements": {"summary": "Against measurements on dense films and bulk glasses of oxides and oxynitrides, this method's mean error, and its root-mean-square error in a change, were: density 1% low and 5% (45 cases); Young's modulus 18% low and 21% (29 cases); index 1% high and 3% (34 cases); dielectric constant κ 3% low and 37% (76 cases); Tauc gap 13% low and 23% (31 cases, and 1 with no value). Over amorphous materials of all sorts, they were 1% high and 2% for 50 bond lengths, and 1% high and 13% for 53 coordination numbers. No formation energy or thermal conductivity was compared. Those cases had ε∞ from VASP's finite field at one k-point, so the index and κ with our DFT code's ε∞ haven't been compared with measurements.", "properties": {"density": {"bar": "met", "least_change_taken_as_resolved": "12%"}, "Young's modulus": {"bar": "missed, with an error in a change of 21% (23% among films), against a bar of 11% and 64% for predicting no change", "least_change_taken_as_resolved": "26%"}, "refractive index": {"bar": "missed, with an error in a change of 4.1% among films, against a bar of 3.5% and 19% for predicting no change", "least_change_taken_as_resolved": "7%"}, "dielectric constant κ": {"bar": "missed, with an error in a change of 37% (45% among films), against a bar of 15% and 90% for predicting no change", "least_change_taken_as_resolved": "57%"}, "mean bond length": {"bar": "missed, with an error in a change of 2.7% among films, against a bar of 2% and 22% for predicting no change", "least_change_taken_as_resolved": "4%"}, "mean coordination number": {"bar": "missed, with an error in a change of 13% (15% among films), against a bar of 10% and 69% for predicting no change", "least_change_taken_as_resolved": "17%"}}}, "density_g_per_cm3": {"mean": 6.778, "standard_error": 0.057, "cells": 6}, "youngs_modulus_gpa": {"mean": 116.322, "standard_error": 5.338, "cells": 5}, "refractive_index": {"mean": 2.183, "standard_error": 0.014, "cells": 4}, "static_dielectric_constant": {"mean": 16.585, "standard_error": 1.038, "cells": 4}, "mean_coordination": {"mean": 5.763, "standard_error": 0.037, "cells": 6}, "mean_bond_length_angstrom": {"mean": 2.13, "standard_error": 0.003, "cells": 6}, "formation_energy_ev_per_atom": {"mean": -1.781, "standard_error": 0.006, "cells": 6}, "reuss_lower_bound_on_youngs_modulus_gpa": 106.695, "neighbours": {"In": {"O": {"number": 5.747, "median_distance_angstrom": 2.164}}, "O": {"In": {"number": 2.311, "median_distance_angstrom": 2.164}, "Sn": {"number": 1.15, "median_distance_angstrom": 2.062}}, "Sn": {"O": {"number": 5.797, "median_distance_angstrom": 2.062}}}, "notes_on_the_results": {"remarks": ["Cell 4 gave no elastic constants. They came out unstable, which this method's noise can cause.", "HSE06's highest filled and lowest empty levels at Γ, which may be a defect's, lie 2.01, 2.20, 2.01, 1.87 eV apart in the cells. It puts the six levels on each side of the gap 1.07 eV further apart, on average, than r²SCAN does.", "No Tauc gap is given, since the fitted line ends below the cells' lowest transitions.", "The cells' own indices are 2.160, 2.157, 2.206, 2.206, and those cells' mean density is 6.798 g/cm³.", "These cells' mean spectrum absorbs at the index's wavelength (α is about 1,000 cm⁻¹), so that figure is the real part."]}, "run_times": ["melt and quench on the learned potential PET-MAD-S 1.6, 2 runs (96 atoms): 6,266 to 13,411 s each on 4 vCPUs (Intel Xeon).", "r²SCAN response to a field in our DFT code, 4 runs (96 to 104 atoms): 28 to 35 s each on one H100."]}